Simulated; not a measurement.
{"series": "AlN with n B on cation sites and n Gd on cation sites, in a cell of 48 formula units, stress-free", "what_changes": "the number n", "about": "These values are gathered from the members' own records, and the series may have further members that aren't given here. A pair of members is compared in the methods that have both. The methods disagree on it if two put it in opposite orders, each by more than any stated margin, and it's otherwise too close to tell if one is within that margin. Signs are counted likewise. A percentage is null where the mean size is within the margin. Agreement between methods doesn't show that they're right.", "quantities": [{"quantity": "the rock salt phase's energy over the wurtzite phase's, in meV per formula unit", "methods_and_checks": ["DFT, from structures that the learned potential PET-MAD proposed. Each semilocal functional has its own relaxations, and any other method is a single point on those of r²SCAN+rVV10. Rock salt's cations are always quasi-random. The nearest checks against measurements follow, for r²SCAN+rVV10. The dopant's share past which rock salt is lower than wurtzite, against where it first appears in films: 33% off on 4 values (mark 25%). This missed our marks. It's 49% against 35 to 40% in AlScN, 37% against 58% in ZnMgO, and 19% against 30% in AlCrN."], "members": [{"member": "n = 0 (Al48N48)", "r²SCAN+rVV10": 300.9, "r²SCAN": 342.2, "PBEsol": 208.7, "LDA": 194.0, "HSE06": 290.4, "RPA@r²SCAN": 313.4}, {"member": "n = 2 (Al44B2Gd2N48)", "r²SCAN+rVV10": 376.8, "r²SCAN": 413.3, "PBEsol": 285.4, "LDA": 278.9, "HSE06": 369.2}, {"member": "n = 4 (Al40B4Gd4N48)", "r²SCAN+rVV10": 367.7, "r²SCAN": 398.9, "PBEsol": 285.0, "LDA": 283.5, "HSE06": 362.1}, {"member": "n = 6 (Al36B6Gd6N48)", "note": "No value, as the rock salt phase distorted past our own limit of 0.40 Å rms."}, {"member": "n = 8 (Al32B8Gd8N48)", "note": "No value, as the rock salt phase distorted past our own limit of 0.40 Å rms."}], "agreement": {"margin": 2.0, "all methods": {"on_each_member's_sign": {"agree": 3, "disagree": 0}, "on_each_pair's_order": {"agree": 2, "disagree": 1}}, "r²SCAN against r²SCAN+rVV10": {"on_each_member's_sign": {"agree": 3, "disagree": 0}, "on_each_pair's_order": {"agree": 3, "disagree": 0}, "mean_difference": 36.3, "mean_absolute_difference_as_percent_of_the_mean_size": 10.4, "mean_absolute_difference_in_changes_between_members_as_percent_of_their_mean_size": 13.3}, "PBEsol against r²SCAN+rVV10": {"on_each_member's_sign": {"agree": 3, "disagree": 0}, "on_each_pair's_order": {"agree": 2, "disagree": 0, "too_close_to_tell": 1}, "mean_difference": -88.8, "mean_absolute_difference_as_percent_of_the_mean_size": 25.5, "mean_absolute_difference_in_changes_between_members_as_percent_of_their_mean_size": 12.5}, "LDA against r²SCAN+rVV10": {"on_each_member's_sign": {"agree": 3, "disagree": 0}, "on_each_pair's_order": {"agree": 2, "disagree": 1}, "mean_difference": -96.3, "mean_absolute_difference_as_percent_of_the_mean_size": 27.6, "mean_absolute_difference_in_changes_between_members_as_percent_of_their_mean_size": 29.9}, "HSE06 against r²SCAN+rVV10": {"on_each_member's_sign": {"agree": 3, "disagree": 0}, "on_each_pair's_order": {"agree": 3, "disagree": 0}, "mean_difference": -7.9, "mean_absolute_difference_as_percent_of_the_mean_size": 2.3, "mean_absolute_difference_in_changes_between_members_as_percent_of_their_mean_size": 6.5}}}, {"quantity": "the wurtzite phase's gap, in eV", "methods_and_checks": ["DFT, from structures that the learned potential PET-MAD proposed. Each semilocal functional has its own relaxations, and any other method is a single point on those of r²SCAN+rVV10. The gap counts a defect's level. The nearest checks against measurements follow. The HSE06 gap, against AlScN, AlBN, AlYN and ZnMgO films: 12% off on 13 values (mark 10%); the changes are 39% off; 7 of 8 go the right way. This missed our marks."], "members": [{"member": "n = 0 (Al48N48)", "r²SCAN+rVV10": 4.89, "r²SCAN": 4.9, "PBEsol": 4.11, "LDA": 4.42, "HSE06": 5.63, "G₀W₀@r²SCAN": 6.42}, {"member": "n = 2 (Al44B2Gd2N48)", "r²SCAN+rVV10": 4.52, "r²SCAN": 4.53, "PBEsol": 3.8, "LDA": 4.05, "HSE06": 5.3}, {"member": "n = 4 (Al40B4Gd4N48)", "r²SCAN+rVV10": 3.82, "r²SCAN": 3.85, "PBEsol": 3.17, "LDA": 3.26, "HSE06": 4.58}, {"member": "n = 6 (Al36B6Gd6N48)", "r²SCAN+rVV10": 3.06, "r²SCAN": 3.02, "PBEsol": 2.58, "LDA": 2.66, "HSE06": 3.79}, {"member": "n = 8 (Al32B8Gd8N48)", "r²SCAN+rVV10": 2.64, "r²SCAN": 2.62, "PBEsol": 2.2, "LDA": 2.25, "HSE06": 3.38}], "agreement": {"margin": 0.03, "all methods": {"on_each_member's_sign": {"agree": 5, "disagree": 0}, "on_each_pair's_order": {"agree": 10, "disagree": 0}}, "r²SCAN against r²SCAN+rVV10": {"on_each_member's_sign": {"agree": 5, "disagree": 0}, "on_each_pair's_order": {"agree": 10, "disagree": 0}, "mean_difference": -0.002, "mean_absolute_difference_as_percent_of_the_mean_size": 0.6, "mean_absolute_difference_in_changes_between_members_as_percent_of_their_mean_size": 2.9}, "PBEsol against r²SCAN+rVV10": {"on_each_member's_sign": {"agree": 5, "disagree": 0}, "on_each_pair's_order": {"agree": 10, "disagree": 0}, "mean_difference": -0.614, "mean_absolute_difference_as_percent_of_the_mean_size": 16.2, "mean_absolute_difference_in_changes_between_members_as_percent_of_their_mean_size": 15.4}, "LDA against r²SCAN+rVV10": {"on_each_member's_sign": {"agree": 5, "disagree": 0}, "on_each_pair's_order": {"agree": 10, "disagree": 0}, "mean_difference": -0.458, "mean_absolute_difference_as_percent_of_the_mean_size": 12.1, "mean_absolute_difference_in_changes_between_members_as_percent_of_their_mean_size": 6.9}, "HSE06 against r²SCAN+rVV10": {"on_each_member's_sign": {"agree": 5, "disagree": 0}, "on_each_pair's_order": {"agree": 10, "disagree": 0}, "mean_difference": 0.75, "mean_absolute_difference_as_percent_of_the_mean_size": 19.8, "mean_absolute_difference_in_changes_between_members_as_percent_of_their_mean_size": 2.0}}}, {"quantity": "the barrier to uniform reversal by the layered hexagonal structure, in meV per formula unit", "methods_and_checks": ["DFT, from structures that the learned potential PET-MAD proposed. Each semilocal functional has its own relaxations, and any other method is a single point on those of r²SCAN+rVV10. A barrier is its top over the starting state, so it leaves out the larger climb from any lower structure on the way. Barriers have no measured values. The nearest checks against measurements follow, for r²SCAN+rVV10. The steepest slope of a uniform reversal's energy against its polarisation, in stress-free cells, against alloy films' coercive fields: 4.0 times as large on 9 values (mark 50%). This missed our marks. In clamped AlScN it's 6 times. Films switch by nuclei and moving walls. That slope's relative changes, against those of coercive fields: the changes are 39% off; 12 of 14 go the right way. This met our marks."], "members": [{"member": "n = 0 (Al48N48)", "r²SCAN+rVV10": 226.2, "r²SCAN": 234.8, "PBEsol": 194.5, "LDA": 194.1, "HSE06": 223.6, "RPA@r²SCAN": 243.0}, {"member": "n = 2 (Al44B2Gd2N48)", "r²SCAN+rVV10": 273.7, "r²SCAN": 281.9, "PBEsol": 236.4, "LDA": 237.3, "HSE06": 271.9}, {"member": "n = 4 (Al40B4Gd4N48)", "r²SCAN+rVV10": 288.7, "r²SCAN": 295.7, "PBEsol": 250.1, "LDA": 253.7, "HSE06": 286.7}, {"member": "n = 6 (Al36B6Gd6N48)", "r²SCAN+rVV10": 291.7, "r²SCAN": 295.6, "PBEsol": 253.0, "LDA": 256.4, "HSE06": 289.0}, {"member": "n = 8 (Al32B8Gd8N48)", "note": "No value, as the reversed state had 2 of its 24 columns turn back."}], "agreement": {"margin": 2.0, "all methods": {"on_each_member's_sign": {"agree": 4, "disagree": 0}, "on_each_pair's_order": {"agree": 5, "disagree": 0, "too_close_to_tell": 1}}, "r²SCAN against r²SCAN+rVV10": {"on_each_member's_sign": {"agree": 4, "disagree": 0}, "on_each_pair's_order": {"agree": 5, "disagree": 0, "too_close_to_tell": 1}, "mean_difference": 6.93, "mean_absolute_difference_as_percent_of_the_mean_size": 2.6, "mean_absolute_difference_in_changes_between_members_as_percent_of_their_mean_size": 7.2}, "PBEsol against r²SCAN+rVV10": {"on_each_member's_sign": {"agree": 4, "disagree": 0}, "on_each_pair's_order": {"agree": 6, "disagree": 0}, "mean_difference": -36.6, "mean_absolute_difference_as_percent_of_the_mean_size": 13.5, "mean_absolute_difference_in_changes_between_members_as_percent_of_their_mean_size": 10.5}, "LDA against r²SCAN+rVV10": {"on_each_member's_sign": {"agree": 4, "disagree": 0}, "on_each_pair's_order": {"agree": 6, "disagree": 0}, "mean_difference": -34.7, "mean_absolute_difference_as_percent_of_the_mean_size": 12.8, "mean_absolute_difference_in_changes_between_members_as_percent_of_their_mean_size": 6.2}, "HSE06 against r²SCAN+rVV10": {"on_each_member's_sign": {"agree": 4, "disagree": 0}, "on_each_pair's_order": {"agree": 6, "disagree": 0}, "mean_difference": -2.27, "mean_absolute_difference_as_percent_of_the_mean_size": 0.8, "mean_absolute_difference_in_changes_between_members_as_percent_of_their_mean_size": 1.6}}}, {"quantity": "the barrier on the lowest free path found, in meV per formula unit", "methods_and_checks": ["DFT, from structures that the learned potential PET-MAD proposed. Each semilocal functional has its own relaxations, and any other method is a single point on those of r²SCAN+rVV10. A barrier is its top over the starting state, so it leaves out the larger climb from any lower structure on the way. On a free path the rows of atoms needn't reverse in step, so its barrier depends on the cell's size. The main method is r²SCAN+rVV10. The other methods have only the saddle that is highest in the main one. Barriers have no measured values. The nearest checks against measurements follow, for r²SCAN+rVV10. The steepest slope of a uniform reversal's energy against its polarisation, in stress-free cells, against alloy films' coercive fields: 4.0 times as large on 9 values (mark 50%). This missed our marks. In clamped AlScN it's 6 times. Films switch by nuclei and moving walls. That slope's relative changes, against those of coercive fields: the changes are 39% off; 12 of 14 go the right way. This met our marks."], "members": [{"member": "n = 0 (Al48N48)", "r²SCAN+rVV10": 95.0, "r²SCAN": 91.4, "PBEsol": 92.5, "LDA": 96.0, "HSE06": 92.0}, {"member": "n = 2 (Al44B2Gd2N48)", "r²SCAN+rVV10": 76.0, "r²SCAN": 72.0, "PBEsol": 76.6, "LDA": 80.4, "HSE06": 72.7}, {"member": "n = 4 (Al40B4Gd4N48)", "r²SCAN+rVV10": 75.7, "r²SCAN": 73.2, "PBEsol": 71.6, "LDA": 75.8, "HSE06": 72.1}, {"member": "n = 6 (Al36B6Gd6N48)", "r²SCAN+rVV10": 38.3, "r²SCAN": 36.0, "PBEsol": 39.8, "LDA": 36.8, "HSE06": 38.0}, {"member": "n = 8 (Al32B8Gd8N48)", "note": "No value, for a reason that its own record gives."}], "agreement": {"margin": 2.0, "all methods": {"on_each_member's_sign": {"agree": 4, "disagree": 0}, "on_each_pair's_order": {"agree": 5, "disagree": 0, "too_close_to_tell": 1}}, "r²SCAN against r²SCAN+rVV10": {"on_each_member's_sign": {"agree": 4, "disagree": 0}, "on_each_pair's_order": {"agree": 5, "disagree": 0, "too_close_to_tell": 1}, "mean_difference": -3.1, "mean_absolute_difference_as_percent_of_the_mean_size": 4.4, "mean_absolute_difference_in_changes_between_members_as_percent_of_their_mean_size": 3.6}, "PBEsol against r²SCAN+rVV10": {"on_each_member's_sign": {"agree": 4, "disagree": 0}, "on_each_pair's_order": {"agree": 5, "disagree": 0, "too_close_to_tell": 1}, "mean_difference": -1.13, "mean_absolute_difference_as_percent_of_the_mean_size": 3.1, "mean_absolute_difference_in_changes_between_members_as_percent_of_their_mean_size": 11.7}, "LDA against r²SCAN+rVV10": {"on_each_member's_sign": {"agree": 4, "disagree": 0}, "on_each_pair's_order": {"agree": 5, "disagree": 0, "too_close_to_tell": 1}, "mean_difference": 1.0, "mean_absolute_difference_as_percent_of_the_mean_size": 2.5, "mean_absolute_difference_in_changes_between_members_as_percent_of_their_mean_size": 10.9}, "HSE06 against r²SCAN+rVV10": {"on_each_member's_sign": {"agree": 4, "disagree": 0}, "on_each_pair's_order": {"agree": 5, "disagree": 0, "too_close_to_tell": 1}, "mean_difference": -2.55, "mean_absolute_difference_as_percent_of_the_mean_size": 3.6, "mean_absolute_difference_in_changes_between_members_as_percent_of_their_mean_size": 6.0}}}, {"quantity": "the polarisation that reverses by the layered hexagonal structure, in μC/cm²", "methods_and_checks": ["DFT, from structures that the learned potential PET-MAD proposed. Each semilocal functional has its own relaxations, and any other method is a single point on those of r²SCAN+rVV10. The nearest checks against measurements follow, for r²SCAN+rVV10. The polarisation, against the remanent one of AlScN, AlBN, AlYN, AlGdN, GaScN and ZnMgO films: 7% off on 15 values (mark 10%); the changes are 37% off; 6 of 6 go the right way. This met our marks."], "members": [{"member": "n = 0 (Al48N48)", "r²SCAN+rVV10": 135.0, "r²SCAN": 134.7, "PBEsol": 133.8, "LDA": 136.0}, {"member": "n = 2 (Al44B2Gd2N48)", "r²SCAN+rVV10": 134.3, "r²SCAN": 134.0, "PBEsol": 133.2, "LDA": 135.3}, {"member": "n = 4 (Al40B4Gd4N48)", "r²SCAN+rVV10": 131.0, "r²SCAN": 130.7, "PBEsol": 130.0, "LDA": 132.5}, {"member": "n = 6 (Al36B6Gd6N48)", "r²SCAN+rVV10": 130.9, "r²SCAN": 130.5, "PBEsol": 129.8, "LDA": 131.8}, {"member": "n = 8 (Al32B8Gd8N48)", "note": "No value, as the reversed state had 2 of its 24 columns turn back."}], "agreement": {"margin": 0.3, "all methods": {"on_each_member's_sign": {"agree": 4, "disagree": 0}, "on_each_pair's_order": {"agree": 5, "disagree": 0, "too_close_to_tell": 1}}, "r²SCAN against r²SCAN+rVV10": {"on_each_member's_sign": {"agree": 4, "disagree": 0}, "on_each_pair's_order": {"agree": 5, "disagree": 0, "too_close_to_tell": 1}, "mean_difference": -0.325, "mean_absolute_difference_as_percent_of_the_mean_size": 0.2, "mean_absolute_difference_in_changes_between_members_as_percent_of_their_mean_size": 1.9}, "PBEsol against r²SCAN+rVV10": {"on_each_member's_sign": {"agree": 4, "disagree": 0}, "on_each_pair's_order": {"agree": 5, "disagree": 0, "too_close_to_tell": 1}, "mean_difference": -1.1, "mean_absolute_difference_as_percent_of_the_mean_size": 0.8, "mean_absolute_difference_in_changes_between_members_as_percent_of_their_mean_size": 3.8}, "LDA against r²SCAN+rVV10": {"on_each_member's_sign": {"agree": 4, "disagree": 0}, "on_each_pair's_order": {"agree": 5, "disagree": 0, "too_close_to_tell": 1}, "mean_difference": 1.1, "mean_absolute_difference_as_percent_of_the_mean_size": 0.8, "mean_absolute_difference_in_changes_between_members_as_percent_of_their_mean_size": 11.5}}}]}